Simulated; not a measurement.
{"formula": "NiCrO4", "space_group": "Cmcm", "property": "infrared spectrum", "method": {"name": "r²SCAN+U (U = 2.4 eV on Ni and 1 eV on Cr), from the harmonic vibrations at Γ and the Born charges, with those charges from Berry phases, and with the electronic permittivity in HSE06", "program": "dft", "known_error": "In our tests of r²SCAN on 200 measured infrared and Raman lines of 41 crystals, half of the frequencies were within 1.6% and nine in ten within 7%, soft ones worst, but no intensity was compared with a measurement; none of those tests was on a magnet."}, "notes": ["In our tests HSE06's electronic permittivity was 5% below the measured one in MnO, and 7 to 25% below PBEsol+U's in four oxides.", "By symmetry, the optical modes are 5Ag + 4B1g + 2B2g + 4B3g, seen in Raman spectra alone; 5B1u + 6B2u + 4B3u, seen in infrared spectra alone; and 3Au, seen in neither.", "The lines are at their harmonic, transverse frequencies. Stability away from Γ wasn't calculated. Intensities are areas, averaged over directions and for a mole of the formula as it's written. A relative one has the largest as 100, and is null where symmetry forbids the line. Brackets give the direction of the field that is absorbed. Only the main shares of the kinetic energy are given. A line with no motion named may still stretch bonds.", "The remaining notes are on the crystal's structure and ground state.", "In our tests on oxides of divalent Mn or Ni, the gap in r²SCAN with a U was mostly too narrow, by up to 1.8 eV.", "r²SCAN+U can choose the wrong magnetic order, or give one to a crystal that really has none."], "values": {"infrared_active_lines": 15, "strongest_line_cm-1": 799, "its_intensity_km_per_mol": 1538, "total_intensity_km_per_mol": 3892, "highest_polar_longitudinal_frequency_cm-1": 1024, "lines": [{"frequency_cm-1": 148, "symmetry": "B3g", "relative_intensity": null, "raman_active": true, "kinetic_energy": "O 59%, Cr 41%", "motion": "shifts CrO₄ groups"}, {"frequency_cm-1": 156, "symmetry": "B1u (∥ c)", "relative_intensity": 0, "raman_active": false, "kinetic_energy": "Ni 63%, O 37%"}, {"frequency_cm-1": 179, "symmetry": "B1g", "relative_intensity": null, "raman_active": true, "kinetic_energy": "O 80%, Cr 20%", "motion": "turns CrO₄ groups"}, {"frequency_cm-1": 186, "symmetry": "Au", "relative_intensity": null, "raman_active": false, "kinetic_energy": "Ni 97%"}, {"frequency_cm-1": 191, "symmetry": "Ag", "relative_intensity": null, "raman_active": true, "kinetic_energy": "Cr 50%, O 50%", "motion": "shifts CrO₄ groups"}, {"frequency_cm-1": 197, "symmetry": "B1g", "relative_intensity": null, "raman_active": true, "kinetic_energy": "O 69%, Cr 31%", "motion": "shifts CrO₄ groups"}, {"frequency_cm-1": 204, "symmetry": "B3u (∥ a)", "relative_intensity": 2, "raman_active": false, "kinetic_energy": "O 78%, Ni 18%", "motion": "turns CrO₄ groups"}, {"frequency_cm-1": 204, "symmetry": "B1u (∥ c)", "relative_intensity": 1, "raman_active": false, "kinetic_energy": "Ni 63%, Cr 22%"}, {"frequency_cm-1": 244, "symmetry": "Au", "relative_intensity": null, "raman_active": false, "kinetic_energy": "O 100%", "motion": "turns CrO₄ groups"}, {"frequency_cm-1": 254, "symmetry": "B2u (∥ b)", "relative_intensity": 6, "raman_active": false, "kinetic_energy": "Ni 83%"}, {"frequency_cm-1": 255, "symmetry": "B2g", "relative_intensity": null, "raman_active": true, "kinetic_energy": "O 100%", "motion": "turns CrO₄ groups"}, {"frequency_cm-1": 282, "symmetry": "B3u (∥ a)", "relative_intensity": 15, "raman_active": false, "kinetic_energy": "Ni 48%, O 44%", "motion": "stretches Ni–O"}, {"frequency_cm-1": 286, "symmetry": "B2u (∥ b)", "relative_intensity": 2, "raman_active": false, "kinetic_energy": "Ni 75%, Cr 15%"}, {"frequency_cm-1": 328, "symmetry": "B3g", "relative_intensity": null, "raman_active": true, "kinetic_energy": "O 81%, Cr 19%", "motion": "turns CrO₄ groups"}, {"frequency_cm-1": 332, "symmetry": "B1u (∥ c)", "relative_intensity": 6, "raman_active": false, "kinetic_energy": "O 63%, Ni 32%", "motion": "turns CrO₄ groups"}, {"frequency_cm-1": 377, "symmetry": "Ag", "relative_intensity": null, "raman_active": true, "kinetic_energy": "O 97%", "motion": "bends CrO₄ groups"}, {"frequency_cm-1": 382, "symmetry": "B3u (∥ a)", "relative_intensity": 0, "raman_active": false, "kinetic_energy": "O 77%, Cr 23%", "motion": "bends CrO₄ groups"}, {"frequency_cm-1": 396, "symmetry": "B2g", "relative_intensity": null, "raman_active": true, "kinetic_energy": "O 100%", "motion": "bends CrO₄ groups"}, {"frequency_cm-1": 406, "symmetry": "B2u (∥ b)", "relative_intensity": 0, "raman_active": false, "kinetic_energy": "O 83%", "motion": "bends CrO₄ groups"}, {"frequency_cm-1": 408, "symmetry": "B1g", "relative_intensity": null, "raman_active": true, "kinetic_energy": "O 86%", "motion": "bends CrO₄ groups"}, {"frequency_cm-1": 412, "symmetry": "Ag", "relative_intensity": null, "raman_active": true, "kinetic_energy": "O 86%", "motion": "bends CrO₄ groups"}, {"frequency_cm-1": 419, "symmetry": "B2u (∥ b)", "relative_intensity": 4, "raman_active": false, "kinetic_energy": "O 90%", "motion": "bends CrO₄ groups"}, {"frequency_cm-1": 419, "symmetry": "Au", "relative_intensity": null, "raman_active": false, "kinetic_energy": "O 97%", "motion": "bends CrO₄ groups"}, {"frequency_cm-1": 438, "symmetry": "B3g", "relative_intensity": null, "raman_active": true, "kinetic_energy": "O 92%", "motion": "bends CrO₄ groups"}, {"frequency_cm-1": 439, "symmetry": "B1u (∥ c)", "relative_intensity": 4, "raman_active": false, "kinetic_energy": "O 81%", "motion": "bends CrO₄ groups"}, {"frequency_cm-1": 788, "symmetry": "B1g", "relative_intensity": null, "raman_active": true, "kinetic_energy": "O 65%, Cr 35%", "motion": "stretches Cr–O antisymmetrically"}, {"frequency_cm-1": 799, "symmetry": "B3u (∥ a)", "relative_intensity": 100, "raman_active": false, "kinetic_energy": "O 64%, Cr 35%", "motion": "stretches Cr–O antisymmetrically"}, {"frequency_cm-1": 830, "symmetry": "B2u (∥ b)", "relative_intensity": 35, "raman_active": false, "kinetic_energy": "O 86%", "motion": "stretches Cr–O"}, {"frequency_cm-1": 839, "symmetry": "Ag", "relative_intensity": null, "raman_active": true, "kinetic_energy": "O 85%, Cr 15%", "motion": "stretches Cr–O"}, {"frequency_cm-1": 956, "symmetry": "B1u (∥ c)", "relative_intensity": 47, "raman_active": false, "kinetic_energy": "O 68%, Cr 32%", "motion": "stretches Cr–O antisymmetrically"}, {"frequency_cm-1": 964, "symmetry": "Ag", "relative_intensity": null, "raman_active": true, "kinetic_energy": "O 83%, Cr 17%", "motion": "stretches Cr–O"}, {"frequency_cm-1": 971, "symmetry": "B2u (∥ b)", "relative_intensity": 31, "raman_active": false, "kinetic_energy": "O 83%, Cr 17%", "motion": "stretches Cr–O"}, {"frequency_cm-1": 992, "symmetry": "B3g", "relative_intensity": null, "raman_active": true, "kinetic_energy": "O 68%, Cr 32%", "motion": "stretches Cr–O antisymmetrically"}]}, "structure": {"cell": {"a": 5.466, "b": 8.211, "c": 6.175}, "sites": [["Ni", "4a", 0, 0, 0], ["Cr", "4c", 0, 0.3576, 0.25], ["O", "8f", 0, 0.2438, 0.0381], ["O", "8g", 0.2541, 0.4745, 0.25]], "relaxed_in": "r²SCAN+U (U = 2.4 eV on Ni and 1 eV on Cr)", "starting_structure": "a measured one from the Crystallography Open Database"}, "ground_state": {"method": "r²SCAN+U", "program": "dft", "energy_above_hull_meV_per_atom": 0, "magnetic_order": "antiferromagnetic"}, "notes_on_the_results": {"notes": ["The Born charges, as means over directions and each element's atoms, are 2.39 for Ni, 3.57 for Cr and −1.49 for O."]}, "run_times": {"this_property": ["r²SCAN+U finite-difference Γ-point phonons with their ground state (24 atoms, 72 k-points, spin-polarised): 15 min on 16 vCPUs (AMD EPYC).", "r²SCAN+U single point with Berry-phase polarisation, 14 runs (24 atoms, 120 k-points, spin-polarised): 59 s to 4.5 min each on 16 vCPUs, summing to 36 min.", "HSE06 single point (24 atoms, 24 k-points, spin-polarised): 34 s on 16 vCPUs (AMD EPYC).", "HSE06 DFPT permittivity and Born charges with their ground state (24 atoms, 24 k-points, spin-polarised): 16 min on 32 vCPUs (AMD EPYC).", "Together these used 22 vCPU-hours."]}}